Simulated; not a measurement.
{"fragment": "CH3CH", "formula": "C2H4", "face": "Ru(10-11)", "about": "Part of a network of reactions for the thermal atomic layer deposition of Ru on itself. The slab was cut from the crystal at rev-vdW-DF2's lattice (a = 2.711, c = 4.276 Å), and is 6.5 Å thick, with its lowest 50% of atoms held. In rev-vdW-DF2 its surface energy is 10% above that of the lowest face that was tried, (0001). In rev-vdW-DF2's tests of this slab with Cl, CO and an adatom, a finer k-mesh than the energies' moved an energy of adsorption by up to 0.02 eV (1.0%), a wider cell (where the site was the same) by 0.008 eV (0.4%), and more held layers by 0.09 eV (4.8%), where the percentages are of those energies' mean size.", "method": "Plane-wave PAW DFT. rev-vdW-DF2 made the structures and vibrations, from starts that learned potentials proposed, and r²SCAN+rVV10, optB88-vdW and RPBE are single points on those structures. optB88-vdW is close kin to rev-vdW-DF2, so their agreement shows little, and RPBE has no dispersion, so it binds large fragments too weakly. A star marks what is adsorbed. Each fragment is alone in its cell on a clean face, where a film that grows is crowded and rough. Energies are electronic, with no zero-point energy unless they say so. The slab is Ru56, with its lowest 28 atoms held, in a cell of 0.93 nm² by 22.5 Å, with a dipole correction. Its k-mesh is 2×2 shifted for structures and 3×3 for energies, which are extrapolated from a Gaussian smearing of 0.2 eV. Each energy had a search for lower electronic states. rev-vdW-DF2's also tested for a magnet, and the other methods have spin only where it found one. Free molecules and solids were relaxed in rev-vdW-DF2 too, in cells and meshes of their own, and each method has one cutoff for them and the slab. Atoms count as bonded within 1.22 times the sum of their covalent radii plus 0.1 Å, and hollows of different stacking aren't told apart. Wavenumbers are with the slab held still, so by the reduced mass the stretch of a bond to one of its atoms is too low, by up to about half where that atom is much the lighter.", "search": "The learned potential PET-MAD relaxed 40 starts, which were made by docking it at random sites. It then tried 16 changes to the lowest. Another learned potential relaxed 96 more starts. DFT relaxed 5 of the proposed structures.", "known_errors": ["Against 9 binding energies of H, O and small molecules on Ru, Rh and Ir, derived from measurements, the mean absolute error was 0.33 eV (29% of the mean size) in rev-vdW-DF2, 0.49 (43%) in r²SCAN+rVV10, 0.33 (29%) in optB88-vdW and 0.29 (25%) in RPBE. In rev-vdW-DF2, all of them were too strong. RPBE's error is mostly that of NH₃ and two alkanes, which it binds too weakly or not at all. In rev-vdW-DF2, 7 differences between them of over 0.2 eV (0.61 on average) were 25% off, and 100% had the right sign. So rev-vdW-DF2 missed our pass mark (0.2 eV and 25%, with differences under 50% off and 85% right in sign). Trends between faces are barely tested. No measured case had a halogen, a precursor or a large ligand, or was on Mo or a compound.", "A random 75 early fragments were searched again, about three times as hard and from another seed. In rev-vdW-DF2 that found a state over 0.1 eV lower (3% of a mean formation energy) in 6 of them, by at most 0.8 eV. The larger ones among them had had about 50 to 65 starts on PET-MAD, where later ones have 112."], "first_starts_that_became_something_else_on_PET-MAD": {"CH2CH* + H*": 1}, "formation_energy_eV": {"reaction": "2 CH4(g) → CH3CH* + 2 H2(g)", "rev-vdW-DF2": 0.69, "r²SCAN+rVV10": 0.72, "optB88-vdW": 0.79, "RPBE": 1.46, "range": "0.77 eV, 84% of their mean size (0.10 eV without RPBE)", "signs": "agree"}, "in_rev-vdW-DF2": {"bonded": "C to 3 Ru; H to 1 Ru", "bonds_to_the_slab_Å": {"C1–Ru(s)": [2.06, 2.06, 2.18], "H2–Ru(s)": [1.76]}, "own_bonds_Å": {"C1–H2": 1.25, "C1–C3": 1.52, "C3–H4": 1.1, "C3–H5": 1.1, "C3–H6": 1.1}, "bader_charge_e": -0.36, "bader_charges_e": {"C1": -0.45, "H2": -0.03, "C3": 0.04, "H4": 0.03, "H5": 0.02, "H6": 0.02}, "work_function_eV": {"clean": 5.2, "with_it": 4.73}, "d_band_centre_of_the_bonded_atoms_when_clean_eV": -1.38, "largest_move_of_a_slab_atom_Å": 0.06, "wavenumbers_cm-1": "101 131 165 308 328 430 553 964 973 1035 1334 1413 1416 1450 1775 2917 2971 3011", "poses_and_their_eV_above_it_on_the_structures_mesh": [["C to 3 Ru; H to 1 Ru", 0.0], ["C to 3 Ru; H to 1 Ru", 0.04], ["C to 4 Ru; H to 2 Ru", 0.11]], "structure_Å": "C1 0.00 0.00 1.40; H2 -1.24 0.00 1.52; C3 0.37 0.00 2.87; H4 1.47 0.01 2.98; H5 -0.02 -0.89 3.38; H6 -0.03 0.89 3.38; Ru(s) -1.45 0.00 -0.24; Ru(s) 0.79 1.35 0.06; Ru(s) 0.79 -1.35 0.06"}, "doubts": ["Some of these results are doubtful; see the notes after them."], "notes_on_the_results": {"doubts": ["In DFT 2 of its 5 starts didn't stay whole, and the lowest of those became CH3C* + H*, so this minimum may be a high and short-lived one, whose energy is no guide to how strongly the face binds it."]}, "run_times": ["a search for a fragment's poses with the learned potential PET-MAD (62 atoms): 131 s on 16 vCPUs (AMD EPYC).", "relaxations with a learned potential, and not DFT (62 atoms): 10 s on one shared H100.", "rev-vdW-DF2 relaxation of a slab, 6 runs (56 to 62 atoms): 27 to 558 s each on 16 vCPUs (AMD EPYC, Intel Xeon).", "rev-vdW-DF2 single point on a slab, with a search for lower electronic states, 3 runs (56 to 62 atoms): 19 to 507 s each on 16 vCPUs (AMD EPYC, Intel Xeon).", "r²SCAN+rVV10 single point on a slab, with a search for lower electronic states, 2 runs (56 to 62 atoms): 134 to 243 s each on 16 vCPUs (AMD EPYC, Intel Xeon).", "optB88-vdW single point on a slab, with a search for lower electronic states, 2 runs (56 to 62 atoms): 45 to 58 s each on 16 vCPUs (AMD EPYC).", "RPBE single point on a slab, with a search for lower electronic states, 2 runs (56 to 62 atoms): 32 to 65 s each on 16 vCPUs (AMD EPYC, Intel Xeon).", "rev-vdW-DF2 force constants of an adsorbate by finite differences in the DFT code (62 atoms): 328 s on 16 vCPUs (AMD EPYC)."]}